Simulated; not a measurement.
{"material": "AgTaO₃/BaTiO₃ on BaTiO₃(001)", "family": "junctions of perovskite oxides", "design": {"substrate": "BaTiO3", "face": "001", "first": "AgTaO3", "second": "BaTiO3"}, "junction": "AgTaO₃/BaTiO₃ on BaTiO₃(001)", "structure": "perovskite", "substrate": "BaTiO₃", "face": "(001)", "method": {"program": "dft", "version": "0.2.0 for most permittivities and relaxations of superlattices", "settings": "PAW at 520 eV. Each layer is relaxed in r²SCAN as a strained bulk crystal. Its band edges are those of a dielectric-dependent hybrid, which is PBE0 with its share of exact exchange set once to the inverse of the layer's electronic permittivity in r²SCAN. r²SCAN adds the shifts from a finer k-mesh and from spin–orbit coupling. The potentials at the atoms of an r²SCAN superlattice line up the two layers, whose middles are held while the interfaces relax, and the barriers are the mean of its two interfaces'."}, "check_against_measurements": {"summary": "The barrier for holes was compared with five measured junctions (Schafranek et al., 2011; Treske et al., 2015; Baniecki et al., 2017; Kim et al., 2019; Hoffmann et al., 2026), which are too few for a verdict. Two of the five are photoemission values that their authors think 0.3 and 0.4 eV too small, and two more junctions were left out since laboratories disagree. Its mean error was 0.58 eV in a value, more than the measured values' mean size of 0.34 eV, and 0.43 eV in a change between two junctions, which beats predicting no change (0.73 eV) only through one of the five. Two barriers calculated as 1.1 eV were measured as 0.16 and 0.30 eV, and one calculated as −0.54 eV as 0.15 eV. HSE06, which hadn't been chosen beforehand, did better on the same five, with 0.37 eV in a value and 0.16 eV in a change. The barrier for electrons did worse than predicting no change, with a mean error of 1.2 eV on six junctions, whose values were derived from valence offsets and gaps, or from tunnelling fits that their authors call underestimates (Kim et al., 2017 and 2019; Cho et al., 2021). Alloys and the gaps are unchecked.", "properties": {"barrier for holes": {"bar": "missed, with too few cases, an error in a change of 0.43 eV, against a bar of 0.35 and 0.73 for predicting no change, and an error in a value of 0.58 eV, against a bar of 0.17", "least_change_taken_as_resolved": "0.75 eV"}}, "failed": {"barrier for electrons": "an error in a change of 0.83 eV, against a bar of 0.13 and 0.27 for predicting no change"}}, "warnings": "An alloy is one small ordered cell, the interfaces are undoped, and the atoms don't vibrate. Whether a layer could be grown, or would relax its strain, separate or take another structure, is untested. Each bulk layer keeps a centre of inversion, so a ferroelectric is calculated unpolarised. The superlattice's free planes can polarise. In five junctions with a titanate, barring their moves in the plane changed the r²SCAN line-up by up to 0.05 eV. Relaxed in the DFT code's r²SCAN, eleven alloys' lattice constants lay from 0.1% below to 0.8% above the interpolated ones, so an alloy's strains can be out by that much. Two B cations in equal amounts are in rock-salt order, whose gap may be far from a random alloy's. The layers share an AO plane at one interface and a BO₂ plane at the other, and the barriers are the mean of the two. Those planes leave no charge even where the cations' valences differ, so any electron gas is left out.", "definitions": "The barrier for electrons is the second layer's conduction edge less the first's, and that for holes is the first's valence edge less the second's. Of the four methods, the last is the result, and the only one that the check against measurements speaks of. The substrate only sets the lattice in the plane. Strain is positive under tension, against a lattice that in an alloy is interpolated linearly between calculated ones.", "barriers_from_the_first_layer_into_the_second_eV": {"r²SCAN": {"electrons": -0.347, "holes": 0.283}, "HSE06": {"electrons": -0.298, "holes": 0.227}, "dielectric-dependent hybrid": {"electrons": -0.345, "holes": 0.217}, "that hybrid with spin–orbit coupling": {"electrons": -0.338, "holes": 0.299}}, "calculated_alignment": "staggered (type II)", "layers": [{"material": "AgTaO₃", "is_an_ordered_model_of_an_alloy": false, "strains_along_the_cell_vectors_in_the_plane_percent": [1.71, 1.71], "principal_strains_in_the_plane_percent": [1.71, 1.71], "strain_along_the_growth_percent": -0.96, "mean_bonds_A": {"Ta–O": 2.001}, "mean_B_O_B_angles_degrees": {"in the plane": 165.9, "across the plane": 158.9}, "electronic_permittivity_r2scan": 5.93, "share_of_exact_exchange": 0.169, "orbitals_of_the_edges_r2scan": {"valence": {"O 2p": 0.606, "Ag 4d": 0.394}, "conduction": {"Ta 5d": 0.999}}, "gap_eV": {"r²SCAN": 2.237, "HSE06": 3.293, "dielectric-dependent hybrid": 3.33, "that hybrid with spin–orbit coupling": 3.227}, "structure_before_relaxing_A": {"symbols": ["O", "O", "O", "O", "O", "O", "O", "O", "O", "O", "O", "O", "Ta", "Ta", "Ta", "Ta", "Ag", "Ag", "Ag", "Ag"], "cell": [[5.649, 0.0, 0.0], [0.0, 5.649, 0.0], [0.0, 0.0, 7.774482]], "positions": [[1.271025, 1.553475, -0.194375], [4.095525, 1.271025, 0.194375], [1.553475, 4.377975, -0.194375], [4.377975, 4.095525, 0.194375], [0.282431, 0.0, 1.943621], [2.542069, 2.8245, 1.943621], [1.271025, 1.553475, 4.081617], [4.095525, 1.271025, 3.692866], [1.553475, 4.377975, 4.081617], [4.377975, 4.095525, 3.692866], [-0.282431, 0.0, 5.830862], [3.106931, 2.8245, 5.830862], [0.0, 0.0, 0.0], [2.8245, 2.8245, 0.0], [0.0, 0.0, 3.887241], [2.8245, 2.8245, 3.887241], [2.8245, 0.0, 1.943621], [0.0, 2.8245, 1.943621], [2.8245, 0.0, 5.830862], [0.0, 2.8245, 5.830862]]}, "structure_after_relaxing_A": {"symbols": ["O", "O", "O", "O", "O", "O", "O", "O", "O", "O", "O", "O", "Ta", "Ta", "Ta", "Ta", "Ag", "Ag", "Ag", "Ag"], "cell": [[5.649, 0.0, 0.0], [0.0, 5.649, 0.0], [0.0, 0.0, 7.778351]], "positions": [[1.412057, 1.41242, 7.530976], [4.236557, 1.41208, 0.247375], [1.412443, 4.23692, 7.530976], [4.236943, 4.23658, 0.247375], [0.362937, 0.000128, 1.944588], [2.461563, 2.824628, 1.944588], [1.412057, 1.41242, 4.13655], [4.236557, 1.41208, 3.6418], [1.412443, 4.23692, 4.13655], [4.236943, 4.23658, 3.6418], [5.286063, -0.000128, 5.833763], [3.187437, 2.824372, 5.833763], [0.0, 0.0, 0.0], [2.8245, 2.8245, 0.0], [0.0, 0.0, 3.889175], [2.8245, 2.8245, 3.889175], [2.843891, 0.000709, 1.944588], [-0.019391, 2.825209, 1.944588], [2.805109, -0.000709, 5.833763], [0.019391, 2.823791, 5.833763]]}}, {"material": "BaTiO₃", "is_an_ordered_model_of_an_alloy": false, "strains_along_the_cell_vectors_in_the_plane_percent": [0.0, 0.0], "principal_strains_in_the_plane_percent": [0.0, 0.0], "strain_along_the_growth_percent": -0.01, "mean_bonds_A": {"Ti–O": 1.997}, "mean_B_O_B_angles_degrees": {"in the plane": 180.0, "across the plane": 180.0}, "electronic_permittivity_r2scan": 6.04, "share_of_exact_exchange": 0.165, "orbitals_of_the_edges_r2scan": {"valence": {"O 2p": 1.0}, "conduction": {"Ti 3d": 1.0}}, "gap_eV": {"r²SCAN": 2.173, "HSE06": 3.222, "dielectric-dependent hybrid": 3.203, "that hybrid with spin–orbit coupling": 3.187}, "structure_before_relaxing_A": {"symbols": ["O", "O", "O", "O", "O", "O", "O", "O", "O", "O", "O", "O", "Ti", "Ti", "Ti", "Ti", "Ba", "Ba", "Ba", "Ba"], "cell": [[5.649, 0.0, 0.0], [0.0, 5.649, 0.0], [0.0, 0.0, 7.988]], "positions": [[1.271025, 1.553475, -0.199722], [4.095525, 1.271025, 0.199722], [1.553475, 4.377975, -0.199722], [4.377975, 4.095525, 0.199722], [0.282418, 0.0, 1.997], [2.542082, 2.8245, 1.997], [1.271025, 1.553475, 4.193722], [4.095525, 1.271025, 3.794278], [1.553475, 4.377975, 4.193722], [4.377975, 4.095525, 3.794278], [-0.282418, 0.0, 5.991], [3.106918, 2.8245, 5.991], [0.0, 0.0, 0.0], [2.8245, 2.8245, 0.0], [0.0, 0.0, 3.994], [2.8245, 2.8245, 3.994], [2.8245, 0.0, 1.997], [0.0, 2.8245, 1.997], [2.8245, 0.0, 5.991], [0.0, 2.8245, 5.991]]}, "structure_after_relaxing_A": {"symbols": ["O", "O", "O", "O", "O", "O", "O", "O", "O", "O", "O", "O", "Ti", "Ti", "Ti", "Ti", "Ba", "Ba", "Ba", "Ba"], "cell": [[5.649, 0.0, 0.0], [0.0, 5.649, 0.0], [0.0, 0.0, 7.987592]], "positions": [[1.412402, 1.412211, 7.987475], [4.236902, 1.412289, 0.000116], [1.412098, 4.236711, 7.987475], [4.236598, 4.236789, 0.000116], [0.000198, -4.3e-05, 1.996898], [2.824302, 2.824457, 1.996898], [1.412402, 1.412211, 3.993912], [4.236902, 1.412289, 3.99368], [1.412098, 4.236711, 3.993912], [4.236598, 4.236789, 3.99368], [5.648802, 4.3e-05, 5.990694], [2.824698, 2.824543, 5.990694], [0.0, 0.0, -0.0], [2.8245, 2.8245, -0.0], [-0.0, 0.0, 3.993796], [2.8245, 2.8245, 3.993796], [2.824537, -9e-06, 1.996898], [-3.7e-05, 2.824491, 1.996898], [2.824463, 9e-06, 5.990694], [3.7e-05, 2.824509, 5.990694]]}}], "superlattice": {"thicknesses_A": {"AgTaO₃": 21.4, "BaTiO₃": 26.0}, "atoms_held": [1, 3, 6, 8, 11, 14, 17, 20, 23, 26, 29, 31, 34, 36, 39, 42, 45, 48, 51, 53, 56, 59, 63, 66, 70, 73, 76, 79, 82, 85, 89, 92, 95, 98, 102, 105, 108, 111, 115, 118], "structure_before_relaxing_A": {"symbols": ["O", "O", "O", "O", "O", "O", "O", "O", "O", "O", "O", "O", "O", "O", "O", "O", "O", "O", "O", "O", "O", "O", "O", "O", "O", "O", "O", "O", "O", "O", "O", "O", "O", "Ta", "Ta", "Ta", "Ta", "Ta", "Ta", "Ta", "Ta", "Ta", "Ta", "Ta", "Ag", "Ag", "Ag", "Ag", "Ag", "Ag", "Ag", "Ag", "Ag", "Ag", "Ag", "O", "O", "O", "O", "O", "O", "O", "O", "O", "O", "O", "O", "O", "O", "O", "O", "O", "O", "O", "O", "O", "O", "O", "O", "O", "O", "O", "O", "O", "O", "O", "O", "O", "O", "O", "O", "O", "O", "O", "Ti", "Ti", "Ti", "Ti", "Ti", "Ti", "Ti", "Ti", "Ti", "Ti", "Ti", "Ti", "Ti", "Ba", "Ba", "Ba", "Ba", "Ba", "Ba", "Ba", "Ba", "Ba", "Ba", "Ba", "Ba", "Ba"], "cell": [[5.649, 0.0, 0.0], [0.0, 5.649, 0.0], [0.0, 0.0, 47.350139]], "positions": [[1.412057, 1.41242, 47.102764], [1.412057, 1.41242, 7.530976], [1.412057, 1.41242, 15.309327], [4.236557, 1.41208, 8.025726], [4.236557, 1.41208, 15.804077], [1.412443, 4.23692, 47.102764], [1.412443, 4.23692, 7.530976], [1.412443, 4.23692, 15.309327], [4.236943, 4.23658, 8.025726], [4.236943, 4.23658, 15.804077], [0.362937, 0.000128, 1.944588], [0.362937, 0.000128, 9.722939], [0.362937, 0.000128, 17.50129], [2.461563, 2.824628, 1.944588], [2.461563, 2.824628, 9.722939], [2.461563, 2.824628, 17.50129], [1.412057, 1.41242, 4.13655], [1.412057, 1.41242, 11.914901], [1.412057, 1.41242, 19.693252], [4.236557, 1.41208, 3.6418], [4.236557, 1.41208, 11.420151], [4.236557, 1.41208, 19.198502], [1.412443, 4.23692, 4.13655], [1.412443, 4.23692, 11.914901], [1.412443, 4.23692, 19.693252], [4.236943, 4.23658, 3.6418], [4.236943, 4.23658, 11.420151], [4.236943, 4.23658, 19.198502], [5.286063, 5.648872, 5.833763], [5.286063, 5.648872, 13.612114], [3.187437, 2.824372, 5.833763], [3.187437, 2.824372, 13.612114], [3.187437, 2.824372, 21.390465], [-0.0, -0.0, 0.0], [-0.0, -0.0, 7.778351], [-0.0, -0.0, 15.556702], [2.8245, 2.8245, 7.778351], [2.8245, 2.8245, 15.556702], [-0.0, -0.0, 3.889175], [-0.0, -0.0, 11.667526], [-0.0, -0.0, 19.445877], [2.8245, 2.8245, 3.889175], [2.8245, 2.8245, 11.667526], [2.8245, 2.8245, 19.445877], [2.843891, 0.000709, 1.944588], [2.843891, 0.000709, 9.722939], [2.843891, 0.000709, 17.50129], [5.629609, 2.825209, 1.944588], [5.629609, 2.825209, 9.722939], [5.629609, 2.825209, 17.50129], [2.805109, 5.648291, 5.833763], [2.805109, 5.648291, 13.612114], [0.019391, 2.823791, 5.833763], [0.019391, 2.823791, 13.612114], [0.019391, 2.823791, 21.390465], [1.412402, 1.412211, 23.387246], [1.412402, 1.412211, 31.374838], [1.412402, 1.412211, 39.36243], [4.236902, 1.412289, 23.387479], [4.236902, 1.412289, 31.375071], [4.236902, 1.412289, 39.362663], [4.236902, 1.412289, 0.000116], [1.412098, 4.236711, 23.387246], [1.412098, 4.236711, 31.374838], [1.412098, 4.236711, 39.36243], [4.236598, 4.236789, 23.387479], [4.236598, 4.236789, 31.375071], [4.236598, 4.236789, 39.362663], [4.236598, 4.236789, 0.000116], [0.000198, 5.648957, 25.384261], [0.000198, 5.648957, 33.371853], [0.000198, 5.648957, 41.359445], [2.824302, 2.824457, 25.384261], [2.824302, 2.824457, 33.371853], [2.824302, 2.824457, 41.359445], [1.412402, 1.412211, 27.381275], [1.412402, 1.412211, 35.368867], [1.412402, 1.412211, 43.356459], [4.236902, 1.412289, 27.381043], [4.236902, 1.412289, 35.368635], [4.236902, 1.412289, 43.356227], [1.412098, 4.236711, 27.381275], [1.412098, 4.236711, 35.368867], [1.412098, 4.236711, 43.356459], [4.236598, 4.236789, 27.381043], [4.236598, 4.236789, 35.368635], [4.236598, 4.236789, 43.356227], [5.648802, 4.3e-05, 21.390465], [5.648802, 4.3e-05, 29.378057], [5.648802, 4.3e-05, 37.365649], [5.648802, 4.3e-05, 45.353241], [2.824698, 2.824543, 29.378057], [2.824698, 2.824543, 37.365649], [2.824698, 2.824543, 45.353241], [-0.0, -0.0, 23.387363], [-0.0, -0.0, 31.374955], [-0.0, -0.0, 39.362547], [2.8245, 2.8245, 23.387363], [2.8245, 2.8245, 31.374955], [2.8245, 2.8245, 39.362547], [2.8245, 2.8245, 0.0], [-0.0, -0.0, 27.381159], [-0.0, -0.0, 35.368751], [-0.0, -0.0, 43.356343], [2.8245, 2.8245, 27.381159], [2.8245, 2.8245, 35.368751], [2.8245, 2.8245, 43.356343], [2.824537, 5.648991, 25.384261], [2.824537, 5.648991, 33.371853], [2.824537, 5.648991, 41.359445], [5.648963, 2.824491, 25.384261], [5.648963, 2.824491, 33.371853], [5.648963, 2.824491, 41.359445], [2.824463, 9e-06, 21.390465], [2.824463, 9e-06, 29.378057], [2.824463, 9e-06, 37.365649], [2.824463, 9e-06, 45.353241], [3.7e-05, 2.824509, 29.378057], [3.7e-05, 2.824509, 37.365649], [3.7e-05, 2.824509, 45.353241]]}, "structure_after_relaxing_A": {"symbols": ["O", "O", "O", "O", "O", "O", "O", "O", "O", "O", "O", "O", "O", "O", "O", "O", "O", "O", "O", "O", "O", "O", "O", "O", "O", "O", "O", "O", "O", "O", "O", "O", "O", "Ta", "Ta", "Ta", "Ta", "Ta", "Ta", "Ta", "Ta", "Ta", "Ta", "Ta", "Ag", "Ag", "Ag", "Ag", "Ag", "Ag", "Ag", "Ag", "Ag", "Ag", "Ag", "O", "O", "O", "O", "O", "O", "O", "O", "O", "O", "O", "O", "O", "O", "O", "O", "O", "O", "O", "O", "O", "O", "O", "O", "O", "O", "O", "O", "O", "O", "O", "O", "O", "O", "O", "O", "O", "O", "O", "Ti", "Ti", "Ti", "Ti", "Ti", "Ti", "Ti", "Ti", "Ti", "Ti", "Ti", "Ti", "Ti", "Ba", "Ba", "Ba", "Ba", "Ba", "Ba", "Ba", "Ba", "Ba", "Ba", "Ba", "Ba", "Ba"], "cell": [[5.649, 0.0, 0.0], [0.0, 5.649, 0.0], [0.0, 0.0, 47.350139]], "positions": [[1.440905, 1.445294, 47.245664], [1.412057, 1.41242, 7.530976], [1.317854, 1.507783, 15.319806], [4.236557, 1.41208, 8.025726], [4.131468, 1.316623, 15.780004], [1.43429, 4.249627, 47.236998], [1.412443, 4.23692, 7.530976], [1.505013, 4.339869, 15.332538], [4.236943, 4.23658, 8.025726], [4.345701, 4.130994, 15.7883], [0.278546, 0.027213, 1.977994], [0.362937, 0.000128, 9.722939], [0.308869, 0.056013, 17.49592], [2.577929, 2.875008, 1.951452], [2.461563, 2.824628, 9.722939], [2.554479, 2.850805, 17.486568], [1.315779, 1.542386, 4.110356], [1.412057, 1.41242, 11.914901], [1.390852, 1.45435, 19.599343], [4.126603, 1.268419, 3.675718], [4.236557, 1.41208, 11.420151], [4.196285, 1.408487, 19.322473], [1.572478, 4.367666, 4.120544], [1.412443, 4.23692, 11.914901], [1.41733, 4.273331, 19.570704], [4.414487, 4.09406, 3.685486], [4.236943, 4.23658, 11.420151], [4.213121, 4.280408, 19.312919], [5.296397, 5.635487, 5.840444], [5.286063, 5.648872, 13.612114], [3.17624, 2.810438, 5.841438], [3.187437, 2.824372, 13.612114], [2.983611, 2.848425, 21.413902], [-0.055054, 0.020688, 0.05778], [0.0, 0.0, 7.778351], [-0.119058, -0.018843, 15.572757], [2.8245, 2.8245, 7.778351], [2.712654, 2.820663, 15.530917], [0.159365, 0.007294, 3.938926], [0.0, 0.0, 11.667526], [-0.05024, -0.003387, 19.448969], [2.996399, 2.80314, 3.872422], [2.8245, 2.8245, 11.667526], [2.745639, 2.823834, 19.455507], [2.87695, -0.027363, 1.913039], [2.843891, 0.000709, 9.722939], [2.784309, -0.000727, 17.469753], [5.667054, 2.834244, 1.895951], [5.629609, 2.825209, 9.722939], [5.583759, 2.794904, 17.518832], [2.848357, 5.653418, 5.860377], [2.805109, 5.648291, 13.612114], [0.060003, 2.851033, 5.836022], [0.019391, 2.823791, 13.612114], [-0.083126, 2.828527, 21.644435], [1.46761, 1.445457, 23.392722], [1.412402, 1.412211, 31.374838], [1.457649, 1.429718, 39.360655], [4.276539, 1.386653, 23.445185], [4.236902, 1.412289, 31.375071], [4.294761, 1.393184, 39.363203], [4.258581, 1.439695, 0.069755], [1.46572, 4.227163, 23.39523], [1.412098, 4.236711, 31.374838], [1.457546, 4.229331, 39.359886], [4.275836, 4.285585, 23.44814], [4.236598, 4.236789, 31.375071], [4.2945, 4.266154, 39.363854], [4.25267, 4.265711, 0.063974], [0.041834, 5.658173, 25.402112], [0.000198, 5.648957, 33.371853], [0.002938, 5.659004, 41.379394], [2.834438, 2.833044, 25.397], [2.824302, 2.824457, 33.371853], [2.817242, 2.834321, 41.329136], [1.462322, 1.440964, 27.400033], [1.412402, 1.412211, 35.368867], [1.351129, 1.406684, 43.364526], [4.287754, 1.39527, 27.389492], [4.236902, 1.412289, 35.368635], [4.183051, 1.440925, 43.341307], [1.461595, 4.219012, 27.399971], [1.412098, 4.236711, 35.368867], [1.350983, 4.272645, 43.366495], [4.286955, 4.266262, 27.389081], [4.236598, 4.236789, 35.368635], [4.183625, 4.237471, 43.342338], [5.579073, 0.012108, 21.401263], [5.66015, 0.003031, 29.389818], [5.648802, 4.3e-05, 37.365649], [5.601473, 0.022993, 45.387936], [2.840019, 2.827646, 29.389944], [2.824698, 2.824543, 37.365649], [2.845101, 2.841603, 45.316582], [-0.134155, 0.009736, 23.428057], [0.0, 0.0, 31.374955], [-0.094951, 0.004978, 39.332278], [2.695342, 2.836552, 23.41278], [2.8245, 2.8245, 31.374955], [2.720232, 2.829547, 39.388037], [2.695679, 2.843304, 0.090236], [-0.112651, 0.006091, 27.394363], [0.0, 0.0, 35.368751], [0.082694, 0.014194, 43.301808], [2.70831, 2.830489, 27.391754], [2.8245, 2.8245, 35.368751], [2.914162, 2.838026, 43.405773], [2.779258, 5.658045, 25.41189], [2.824537, 5.648991, 33.371853], [2.82266, 5.658321, 41.35427], [5.602026, 2.83301, 25.379007], [5.648963, 2.824491, 33.371853], [5.640389, 2.834336, 41.357013], [2.788644, 0.01214, 21.502794], [2.804644, 0.002842, 29.396852], [2.824463, 9e-06, 37.365649], [2.82257, 0.017879, 45.340313], [-0.021026, 2.827463, 29.393486], [3.7e-05, 2.824509, 37.365649], [-0.012964, 2.843386, 45.344125]]}}, "run_times": ["r²SCAN relaxation of a strained layer in the DFT code, 4 runs (20 atoms): 22 to 63 s each on 16 vCPUs (AMD EPYC, Intel Xeon).", "r²SCAN bands and permittivity of a strained layer in the DFT code, 2 runs (20 atoms): 106 to 115 s each on 16 vCPUs (Intel Xeon).", "r²SCAN, HSE06, dielectric-dependent hybrid and spin–orbit levels of a strained layer in the DFT code, 2 runs (20 atoms): 122 to 217 s each on 16 vCPUs (AMD EPYC, Intel Xeon).", "r²SCAN relaxation of the superlattice (120 atoms): 718 s on 16 vCPUs (Intel Xeon)."]}